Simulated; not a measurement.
{"formula": "C15H17O4P", "space_group": "P2_1", "property": "effective masses", "method": {"name": "r²SCAN+rVV10 without spin–orbit coupling or phonons, as the bare bands' conductivity masses, averaged over each edge's carriers at 300 K", "program": "The DFT code and BoltzTraP2 26.3.1", "known_error": "We have no test on crystals of molecules or on bands as narrow as its electrons', whose masses depend strongly on the functional, and whose real carriers often hop as small polarons."}, "notes": ["A carrier's mass is the harmonic mean over directions.", "The distance to the next band is the least at one k-point, among the states within 0.1 eV of the edge.", "Values are capped at 50 mₑ. A heavier mass is only rough, and the interpolation's noise can make it far too light.", "Coordinates of k are in the reciprocal axes of the conventional cell.", "The remaining notes are on the crystal's structure and ground state.", "In a crystal of molecules, the gap in r²SCAN+rVV10 was typically 35 to 45% narrower than by G₀W₀ in our tests."], "structure": {"cell": {"a": 6.519, "b": 8.959, "c": 11.922, "beta": 100.53}, "sites": [["C", "2a", 0.0174, 0, 0.0385], ["C", "2a", 0.0544, 0.1621, 0.5972], ["C", "2a", 0.0706, 0.8584, 0.8363], ["C", "2a", 0.1069, 0.787, 0.7359], ["C", "2a", 0.1169, 0.4338, 0.1576], ["C", "2a", 0.1421, 0.504, 0.0587], ["C", "2a", 0.1999, 0.9249, 0.0353], ["C", "2a", 0.2019, 0.3257, 0.7569], ["C", "2a", 0.2334, 0.8535, 0.9345], ["C", "2a", 0.2574, 0.2312, 0.6601], ["C", "2a", 0.2909, 0.7168, 0.7298], ["C", "2a", 0.346, 0.3325, 0.5779], ["C", "2a", 0.4184, 0.1124, 0.7072], ["C", "2a", 0.4213, 0.7784, 0.9274], ["C", "2a", 0.4495, 0.7124, 0.8275], ["H", "2a", -0.0078, 0.0813, 0.6505], ["H", "2a", -0.004, 0.055, 0.1164], ["H", "2a", 0.0623, 0.749, 0.4301], ["H", "2a", 0.081, 0.4077, 0.7256], ["H", "2a", 0.1439, 0.2545, 0.8187], ["H", "2a", 0.2411, 0.4346, 0.2315], ["H", "2a", 0.2867, 0.5615, 0.0545], ["H", "2a", 0.237, 0.4221, 0.5457], ["H", "2a", 0.3155, 0.6673, 0.6504], ["H", "2a", 0.3209, 0.9198, 0.1108], ["H", "2a", 0.3387, 0.3857, 0.8015], ["H", "2a", 0.3644, 0.0454, 0.7725], ["H", "2a", 0.4509, 0.037, 0.6406], ["H", "2a", 0.4049, 0.1581, 0.1789], ["H", "2a", 0.4354, 0.6666, 0.2541], ["H", "2a", 0.4957, 0.3802, 0.6171], ["H", "2a", 0.4548, 0.2756, -0.0018], ["P", "2a", 0.1976, 0.1616, 0.4076], ["O", "2a", 0.0502, 0.2987, 0.3601], ["O", "2a", 0.0857, 0.0787, 0.4965], ["O", "2a", 0.2489, 0.0597, 0.3211], ["O", "2a", 0.3879, 0.2466, 0.4795]], "relaxed_in": "r²SCAN+rVV10", "starting_structure": "a measured one from the Crystallography Open Database"}, "values": {"electron_mass_mₑ": 3.8, "electron_masses_by_direction_mₑ": {"along a": 1.5, "along b": 7.3, "normal to the ab plane": "over 50"}, "electron_density_of_states_mass_mₑ": 4.7, "effective_density_of_conduction_states_at_300_K_per_cm3": 2.6e+20, "conduction_bottom_at": "zone-boundary point k = (0.5, 0, 0)", "distance_to_the_next_conduction_band_eV": 0.0, "hole_mass_mₑ": 2.4, "hole_masses_by_direction_mₑ": {"along a": 1.0, "along b": 4.1, "normal to the ab plane": "over 50"}, "hole_density_of_states_mass_mₑ": 3.6, "effective_density_of_valence_states_at_300_K_per_cm3": 1.7e+20, "valence_top_at": "zone-boundary point k = (0, 0, 0.5)", "distance_to_the_next_valence_band_eV": 0.03}, "ground_state": {"method": "r²SCAN+rVV10", "program": "dft", "energy_above_hull_meV_per_atom": 145, "magnetic_order": "none"}, "notes_on_the_results": {"notes": ["Electrons, whose edge lies at the zone-boundary point k = (0.5, 0, 0): 1.52 mₑ along a, 7.31 along b and 700 normal to the ab plane, with a harmonic mean of 3.77. Their density-of-states mass, with all bands and valleys, is 4.72 mₑ. At the edge's own wavevector, the next band lies 0.14 eV higher. Among the states within 0.1 eV of the edge, that vertical distance falls to zero.", "Holes, whose edge lies at the zone-boundary point k = (0, 0, 0.5): 1.00 mₑ along a, 4.06 along b and 2700 normal to the ab plane, with a harmonic mean of 2.42. Their density-of-states mass, with all bands and valleys, is 3.56 mₑ. At the edge's own wavevector, the next band lies 0.20 eV lower. Among the states within 0.1 eV of the edge, that vertical distance falls to about 0.03 eV.", "The remaining notes are on the crystal's structure and ground state.", "Its volume ends 7% smaller than in the measured structure from which it began. The calculation leaves out thermal and zero-point expansion."]}, "run_times": {"this_property": ["r²SCAN+rVV10 single point with band energies, 5 runs (74 atoms, 16 k-points): from 60 s (bands at 32 k-points) to 5.9 min (bands at 208 k-points) on 16 vCPUs (Intel Xeon), summing to 16 min.", "BoltzTraP2, band interpolation and Boltzmann transport (74 atoms, 4 bands, 451 irreducible k-points): 3 s on 4 vCPUs (AMD EPYC).", "Together these used 4.4 vCPU-hours."]}}